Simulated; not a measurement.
{"material": "amorphous Ti₆₄Ge₃₆ oxide", "family": "optical oxide films and glasses", "design": {"base": "Ge", "second": "Ti", "second_percent": 64, "third": null, "third_percent": 0, "fourth": null, "fourth_percent": 0}, "nominal_atomic_percent": {"Ge": 12.0, "O": 66.67, "Ti": 21.33}, "method": "One cell of this glass, which learned potentials quenched from the melt and DFT then relaxed. One cell's values scatter about the glass's. Springs kept the hot anions from pairing. So fast a quench leaves more disorder than a real glass has, and the composition may really crystallise or unmix. VASP then calculated the cells in r²SCAN+rVV10 at one k-point, without spin. A cell counts as relaxed if no force is over 0.15 eV/Å. A learned potential proposes how the ions follow a strain or a field, and directions in which it slides are pinned. That can leave one cell's modulus a fifth too high. The moduli are Voigt's averages, an upper bound. Neighbours are counted within 1.32 times the cation's usual distance to its three nearest anions, and their means are over the cations. The mean bond length averages each kind of bond's median. The formation energy is from the elements' crystals and molecules, whose runs had their own cutoff and k-meshes, with no correction. The electrons' responses are plain r²SCAN's. The spectrum is of independent electrons on a finer mesh, with the empty bands raised by HSE06's shift. Tauc's line is fitted where α is 30,000 to 200,000 per cm, and no gap is given where it ends well below the cells' lowest transitions. The index is at 633 nm, from ε∞ in a finite field, with that spectrum's dispersion.", "check_against_measurements": {"summary": "Against measurements on dense films and bulk glasses of oxides and oxynitrides, this method's mean error, and its root-mean-square error in a change, were: density 1% low and 5% (45 cases); Young's modulus 18% low and 21% (29 cases); index 1% high and 3% (34 cases); dielectric constant κ 3% low and 37% (76 cases); Tauc gap 13% low and 23% (31 cases, and 1 with no value). Over amorphous materials of all sorts, they were 1% high and 2% for 50 bond lengths, and 1% high and 13% for 53 coordination numbers. No formation energy or thermal conductivity was compared.", "properties": {"density": {"bar": "met", "least_change_taken_as_resolved": "12%"}, "Young's modulus": {"bar": "missed, with an error in a change of 21% (23% among films), against a bar of 11% and 64% for predicting no change", "least_change_taken_as_resolved": "26%"}, "refractive index": {"bar": "missed, with an error in a change of 4.1% among films, against a bar of 3.5% and 19% for predicting no change", "least_change_taken_as_resolved": "7%"}, "dielectric constant κ": {"bar": "missed, with an error in a change of 37% (45% among films), against a bar of 15% and 90% for predicting no change", "least_change_taken_as_resolved": "57%"}, "Tauc gap": {"bar": "missed, with an error in a change of 23%, against a bar of 9% and 39% for predicting no change", "least_change_taken_as_resolved": "26%"}, "mean bond length": {"bar": "missed, with an error in a change of 2.7% among films, against a bar of 2% and 22% for predicting no change", "least_change_taken_as_resolved": "4%"}, "mean coordination number": {"bar": "missed, with an error in a change of 13% (15% among films), against a bar of 10% and 69% for predicting no change", "least_change_taken_as_resolved": "17%"}}}, "atoms_in_the_cell": {"Ge": 12, "O": 68, "Ti": 22}, "density_g_per_cm3": 3.972, "youngs_modulus_gpa": 91.698, "mean_coordination": 4.941, "mean_bond_length_angstrom": 1.875, "formation_energy_ev_per_atom": -2.717, "bulk_modulus_gpa": 66.286, "shear_modulus_gpa": 36.117, "failures": [], "structure_from_the_learned_potential": {"cubic_cell_side_angstrom": 10.753, "positions_angstrom": {"Ge": [[1.891, 9.918, 0.033], [10.165, 2.314, 6.104], [7.349, 8.517, 5.303], [7.032, 3.431, 10.731], [7.156, 1.616, 4.619], [9.983, 9.445, 6.316], [4.937, 9.872, 9.483], [9.109, 6.908, 3.839], [2.569, 8.093, 7.756], [4.953, 1.054, 6.817], [9.962, 8.711, 9.543], [9.185, 6.083, 0.43]], "O": [[2.947, 2.282, 3.877], [4.412, 7.512, 4.123], [0.315, 2.396, 0.602], [9.456, 10.568, 1.685], [5.582, 6.05, 0.231], [7.436, 1.773, 0.637], [9.411, 1.413, 9.893], [4.265, 7.714, 7.979], [8.535, 9.221, 10.416], [3.174, 9.45, 9.637], [0.464, 9.907, 9.791], [1.565, 7.06, 8.719], [7.66, 4.363, 6.564], [10.274, 7.147, 10.31], [8.402, 4.713, 10.387], [1.344, 1.363, 8.648], [10.556, 0.365, 6.484], [5.136, 0.437, 10.623], [0.236, 8.576, 5.136], [1.308, 8.907, 1.313], [8.255, 5.408, 3.367], [4.675, 5.182, 2.516], [9.667, 5.631, 8.306], [6.95, 8.38, 3.597], [5.937, 8.239, 6.243], [4.662, 1.689, 1.958], [7.198, 0.825, 3.111], [2.848, 3.336, 0.686], [4.992, 2.831, 6.875], [10.307, 5.169, 1.434], [2.135, 4.264, 7.562], [8.071, 7.127, 1.259], [5.452, 10.659, 8.023], [8.579, 1.879, 5.512], [0.551, 5.932, 6.462], [6.963, 4.046, 1.679], [3.682, 2.314, 9.026], [8.528, 7.216, 5.453], [4.113, 7.832, 1.715], [9.589, 8.351, 2.88], [2.42, 5.258, 4.434], [10.622, 6.05, 3.897], [3.35, 0.643, 6.364], [0.715, 4.269, 9.795], [6.025, 0.653, 5.511], [7.09, 3.304, 8.984], [4.335, 10.27, 3.25], [2.48, 5.685, 1.265], [4.722, 5.301, 6.958], [5.842, 8.474, 9.856], [9.2, 2.72, 2.47], [5.22, 3.375, 0.072], [10.44, 3.651, 4.875], [1.513, 10.651, 3.354], [2.569, 0.603, 0.84], [1.887, 7.689, 3.422], [6.904, 6.182, 8.524], [3.875, 5.295, 9.433], [1.229, 2.171, 5.88], [6.351, 3.232, 4.357], [5.907, 5.71, 4.866], [8.378, 9.867, 5.677], [1.704, 9.537, 7.345], [6.468, 9.621, 1.521], [9.671, 8.62, 7.829], [0.98, 3.673, 2.773], [10.002, 3.014, 7.712], [2.786, 7.413, 6.083]], "Ti": [[3.895, 1.957, 10.745], [0.715, 5.502, 8.252], [6.163, 0.753, 1.606], [3.076, 0.792, 2.842], [6.023, 4.268, 6.016], [8.251, 9.001, 1.434], [4.678, 6.964, 5.924], [1.229, 6.714, 5.083], [1.681, 0.611, 7.049], [3.744, 3.995, 8.093], [0.032, 2.4, 9.347], [1.72, 3.498, 4.449], [3.255, 6.568, 2.746], [5.415, 6.764, 9.304], [0.728, 9.057, 3.027], [6.386, 4.746, 3.154], [4.197, 4.93, 0.555], [9.404, 1.462, 1.018], [5.18, 8.718, 2.875], [1.166, 4.113, 0.863], [8.086, 4.788, 8.319], [9.883, 4.183, 3.154]]}}, "structure_relaxed_by_dft": {"cubic_cell_side_angstrom": 10.799, "positions_angstrom": {"Ge": [[1.877, 9.975, 0.103], [10.245, 2.308, 6.093], [7.413, 8.487, 5.302], [7.026, 3.515, 10.784], [7.199, 1.593, 4.663], [10.042, 9.449, 6.393], [4.889, 9.923, 9.56], [9.053, 6.957, 3.547], [2.538, 8.041, 7.699], [4.968, 1.035, 6.85], [10.021, 8.721, 9.65], [9.28, 6.126, 0.502]], "O": [[3.007, 2.335, 3.878], [4.468, 7.552, 4.119], [0.354, 2.392, 0.565], [9.399, 10.727, 1.616], [5.611, 6.086, 0.208], [7.461, 1.835, 0.595], [9.438, 1.536, 9.865], [4.237, 7.724, 7.99], [8.566, 9.066, 10.595], [3.158, 9.467, 9.785], [0.429, 9.97, 9.906], [1.5, 7.005, 8.64], [7.67, 4.433, 6.635], [10.373, 7.166, 10.427], [8.294, 4.932, 10.469], [1.363, 1.329, 8.64], [10.617, 0.33, 6.514], [5.149, 0.468, 10.666], [0.299, 8.568, 5.254], [1.277, 8.998, 1.404], [8.269, 5.257, 3.456], [4.7, 5.232, 2.507], [9.704, 5.656, 8.388], [6.984, 8.511, 3.582], [5.995, 8.165, 6.246], [4.705, 1.701, 1.964], [7.219, 0.846, 3.128], [2.883, 3.358, 0.723], [5.05, 2.813, 6.965], [10.355, 5.074, 1.39], [2.175, 4.23, 7.534], [8.397, 7.115, 1.71], [5.375, 10.654, 8.059], [8.643, 1.881, 5.528], [0.494, 5.812, 6.384], [6.927, 4.04, 1.701], [3.66, 2.326, 9.084], [8.572, 7.177, 5.245], [4.129, 7.895, 1.715], [9.682, 8.659, 3.026], [2.394, 5.285, 4.371], [10.619, 6.146, 3.732], [3.369, 0.687, 6.32], [0.774, 4.258, 9.796], [6.099, 0.619, 5.592], [7.149, 3.41, 9.03], [4.322, 10.311, 3.278], [2.506, 5.718, 1.269], [4.742, 5.295, 6.998], [5.811, 8.525, 9.925], [9.238, 2.736, 2.428], [5.222, 3.405, 0.035], [10.505, 3.664, 4.867], [1.538, 10.754, 3.424], [2.584, 0.627, 0.888], [1.935, 7.735, 3.479], [6.888, 6.325, 8.522], [3.871, 5.318, 9.48], [1.241, 2.122, 5.829], [6.368, 3.201, 4.427], [5.861, 5.668, 4.874], [8.416, 9.828, 5.786], [1.771, 9.566, 7.405], [6.512, 9.717, 1.523], [9.732, 8.637, 7.93], [0.993, 3.674, 2.763], [10.17, 3.066, 7.689], [2.761, 7.329, 6.057]], "Ti": [[3.91, 1.975, 10.797], [0.683, 5.432, 8.181], [6.215, 0.799, 1.586], [3.1, 0.821, 2.864], [6.038, 4.25, 6.081], [8.339, 9.195, 1.584], [4.693, 6.948, 5.909], [1.14, 6.695, 5.037], [1.705, 0.58, 7.03], [3.762, 4.008, 8.148], [0.097, 2.424, 9.324], [1.743, 3.512, 4.428], [3.275, 6.609, 2.752], [5.388, 6.834, 9.342], [0.781, 9.13, 3.154], [6.403, 4.704, 3.212], [4.215, 4.967, 0.57], [9.436, 1.574, 0.933], [5.191, 8.79, 2.87], [1.19, 4.1, 0.844], [8.06, 4.935, 8.381], [9.913, 4.181, 3.177]]}}, "run_times": ["melt and quench on the learned potential PET-MAD-S 1.6 (with VASP's single points, to correct its pressure), 6 runs (99 to 102 atoms): 3,478 to 10,028 s each on 4 vCPUs (AMD EPYC, Intel Xeon).", "r²SCAN+rVV10 relaxation in VASP, 6 runs (99 to 102 atoms): 699 to 3,529 s each on 16 vCPUs (AMD EPYC).", "r²SCAN response to a field in VASP, 4 runs (99 to 102 atoms): 1,085 to 2,221 s each on 16 vCPUs (AMD EPYC).", "r²SCAN+rVV10 force constants in VASP, 4 runs (99 to 102 atoms): 646 to 1,833 s each on 16 vCPUs (AMD EPYC, Intel Xeon).", "r²SCAN+rVV10 elastic constants in VASP, 6 runs (99 to 102 atoms): 1,377 to 3,507 s each on 16 vCPUs (AMD EPYC, Intel Xeon).", "HSE06 levels in VASP, 4 runs (99 to 102 atoms): 189 to 385 s each on 16 vCPUs (AMD EPYC).", "r²SCAN optical spectrum in VASP, 4 runs (99 to 102 atoms): 520 to 898 s each on 16 vCPUs (AMD EPYC, Intel Xeon)."]}